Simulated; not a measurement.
{"material": "amorphous SiO₂/largely crystalline HfO₂ with an oxide layer of 50% Gd and 50% Sc, at 3.6×10¹⁴ cations/cm²", "family": "thinner and thicker dipole layers between amorphous silica and largely crystalline hafnia", "design": {"dopant": "Gd", "codopant": "Sc", "share": 50, "cations": 4}, "added_cations_1e14_per_cm2": {"Gd": 1.81, "Sc": 1.81}, "method": "Learned potentials made this structure. NEP89 quenched the two films, and PET-MAD relaxed them, and then, with every mass set to 25 u, melted the middle of the stack at 5000 K, held it at 3200 K for 4.5 ps, cooled it to 1400 K in 9 ps and then to 100 K, and relaxed it. r²SCAN in VASP at 420 eV (PAW, Γ point, dipole correction) then relaxed it for up to 12 steps, towards 0.12 eV/Å. Atoms tagged 0 stayed where the potentials put them, and those tagged 2 moved as one body. A threshold shift is the vacuum step of a blank, which is the same stack with a layer of HfO₂, less this stack's. The learned potential is poor for open 4f shells, so it melted Y in place of Gd, and only the DFT relaxation tells the two apart. There Gd is trivalent, with its 4f electrons held in the core, so their levels are left out of the gap. Our DFT code has no PAW file of Eu, Gd or Yb with 4f in the core, so VASP calculated these cells. The undoped ones are our DFT code's. The blank's layer has as many cations as this one. What HSE06 adds to the blank is taken from a blank with eight. No cell was tested for whether bonds still join the silica to the hafnia.", "check_against_measurements": "At this dose the method failed its check. With La, Al and Y, mean shifts from the blank were 0.165 V off, where predicting no shift gives 0.166, though the three came out in the measured order. From the stack with no layer, which wasn't the check's zero, they were 0.05 V off. The measured values were interpolated or scaled from other doses, and the other elements and quantities are unchecked at this one. Measured with Gd alone, in other stacks: about −0.35 V from a cap of unknown dose, though +0.11 V without the gate's silicon overlayer (Caraveo-Frescas et al., Applied Physics Letters, 2012). Measured with Sc alone, in other stacks: −0.05 V for a whole film of its oxide, with fixed charge taken out (Adachi et al., ECS Transactions 11(4), 157, 2007).", "limits": "There is no silicon channel, gate metal or fixed charge, and the layer was put at the interface by hand. The potentials have no explicit long-range electrostatics. PET-MAD's energies favour large dipoles more than r²SCAN's do, so it probably exaggerates differences between layers. The slab's free faces can set its gap. The melt's height is fixed by an assumed volume for each oxide, which the added thickness mostly repeats.", "note": "This is one small glass. Its step scatters from glass to glass by 0.6 to 1.2 V, depending on the layer, so only the mean of many is a prediction. A state's shares are of its weight inside VASP's PAW spheres, and another division would give other shares.", "zero_of_the_shifts": "The blank only adds HfO₂ to HfO₂, which should shift nothing, yet its vacuum step lies 0.21 ± 0.05 V from that of the stack with no layer, for an unknown cause. So the zero of these shifts is unsure by about that much, and those from the blank were mostly more negative than the measured ones. This layer's mean shift is negative from the blank and positive from the stack with no layer, so the calculation doesn't show which way it moves a threshold.", "threshold_shift_of_all_cells_V": {"mean": -0.132, "standard_error": 0.083, "cells": 128, "mean_from_the_stack_with_no_layer": 0.081}, "r2SCAN": {"vacuum_step_hafnia_less_silica_eV": -0.276, "slab_gap_eV": 3.997, "highest_filled_state_shares": {"O": 0.92, "Si": 0.0, "Hf": 0.08, "Gd": 0.0, "Sc": 0.0}, "lowest_empty_state_shares": {"O": 0.14, "Si": 0.0, "Hf": 0.85, "Gd": 0.0, "Sc": 0.01}, "threshold_shift_V": -1.715, "largest_force_left_eV_per_angstrom": 0.136, "dopants": {"Gd": {"effective_coordination_number": 4.61, "oxygen_bond_angstrom": 2.272, "share_of_its_oxygens_on_Si": 0.5, "share_of_its_oxygens_on_Hf": 0.6}, "Sc": {"effective_coordination_number": 4.17, "oxygen_bond_angstrom": 2.02, "share_of_its_oxygens_on_Si": 0.78, "share_of_its_oxygens_on_Hf": 0.44}}, "Si_O_Si_bridges": 42, "oxygens_on_one_Si": 12, "O_O_bonds": 0}, "structure_from_the_learned_potentials": {"cell_angstrom": [10.5, 10.5, 28.0], "elements": "O O O Si O O O Si Si Si O O O O Si O O O O O O O O O O Si Si O O O Si Si O Si O O Si O O O Si Si Si O Si O O Si O O O O O O O O Si O Si O O Si Si O Si O Si Si O Si O O O Hf O O Hf O O Hf O O O Hf O O Hf Hf Hf O O Hf Hf O O O Hf Hf O O O O O O O Hf O Hf Hf Hf O O O O O O O Hf O O Hf O O Hf O Hf O O O Hf Hf O Hf O O O O O O O O Hf Hf O O O Gd O Sc O O Gd O Sc", "tags": "1001110110101101100000101001101011100010000010100111001000101100001101112212211111121222211122112122221221111212122211112211211111112121122221211111111111", "positions_angstrom": [[9.626, 8.013, 13.908], [8.244, 7.063, 5.212], [1.873, 1.411, 7.031], [3.872, 4.627, 15.619], [3.469, 3.386, 14.744], [2.405, 6.007, 10.09], [1.326, 9.439, 7.301], [7.381, 6.369, 10.985], [9.934, 2.724, 9.69], [7.905, 9.722, 8.508], [6.873, 2.793, 12.184], [9.821, 8.393, 6.49], [6.392, 7.672, 11.332], [5.617, 10.147, 11.945], [4.308, 3.884, 6.421], [0.466, 10.021, 11.539], [6.22, 3.194, 9.659], [9.495, 9.501, 8.837], [7.973, 9.884, 5.297], [5.726, 4.216, 5.697], [7.394, 2.097, 5.565], [3.8, 10.243, 7.526], [8.704, 1.657, 13.605], [7.485, 3.846, 7.614], [7.493, 5.995, 9.414], [7.238, 3.66, 6.001], [0.405, 1.994, 6.781], [0.763, 3.09, 10.564], [6.37, 5.224, 11.664], [1.698, 5.361, 7.767], [4.438, 9.88, 12.99], [2.68, 9.256, 8.148], [4.32, 3.626, 10.914], [1.89, 9.407, 11.267], [8.96, 1.913, 10.754], [7.784, 0.582, 7.627], [1.443, 4.853, 6.237], [3.001, 4.612, 5.726], [5.198, 4.406, 16.61], [8.394, 4.509, 5.222], [8.338, 4.94, 8.472], [3.43, 1.327, 7.421], [1.965, 6.646, 8.707], [0.536, 7.417, 8.764], [6.8, 9.301, 11.26], [4.382, 4.26, 8.025], [9.274, 4.187, 9.509], [0.031, 8.687, 7.893], [7.431, 8.528, 7.469], [2.414, 9.537, 9.732], [4.294, 0.312, 14.296], [4.582, 8.445, 13.751], [0.649, 3.451, 6.144], [0.347, 5.81, 5.434], [6.864, 9.733, 9.707], [4.195, 2.248, 6.334], [9.213, 5.822, 5.749], [9.158, 5.789, 7.376], [5.964, 3.686, 11.2], [9.852, 1.128, 5.901], [3.633, 6.151, 12.354], [0.576, 3.678, 12.086], [8.248, 0.815, 6.073], [3.086, 7.684, 8.088], [8.273, 8.459, 6.054], [10.147, 2.132, 8.176], [2.227, 6.272, 11.67], [4.598, 3.248, 9.294], [3.798, 1.894, 8.893], [8.48, 2.453, 12.242], [8.185, 9.545, 11.939], [3.046, 10.083, 12.181], [9.257, 1.023, 20.512], [5.334, 9.86, 21.213], [0.213, 2.71, 18.655], [4.06, 2.717, 22.41], [5.533, 6.18, 20.9], [0.484, 6.45, 15.325], [10.125, 5.583, 18.482], [4.114, 4.13, 18.369], [9.418, 3.854, 12.446], [4.886, 6.126, 18.648], [0.767, 10.209, 18.669], [2.953, 7.743, 22.157], [7.707, 5.481, 17.52], [1.165, 4.393, 20.717], [5.427, 2.647, 20.87], [7.887, 0.98, 22.048], [0.496, 6.389, 20.7], [2.354, 7.963, 16.815], [8.469, 1.86, 17.206], [1.377, 1.329, 17.823], [2.713, 4.396, 22.019], [3.514, 9.698, 22.605], [8.939, 3.784, 20.146], [9.666, 7.788, 20.1], [0.095, 2.591, 20.977], [4.645, 0.828, 18.218], [6.132, 8.129, 21.702], [6.982, 5.968, 22.397], [3.919, 4.3, 20.374], [6.448, 4.366, 20.493], [2.745, 4.934, 16.838], [8.847, 9.501, 22.01], [1.259, 8.338, 21.247], [1.126, 6.294, 17.242], [1.786, 9.581, 14.75], [3.583, 9.157, 15.625], [9.01, 3.823, 18.052], [8.108, 7.602, 21.571], [7.464, 8.082, 16.852], [9.256, 2.65, 22.53], [4.778, 9.506, 19.033], [1.582, 2.726, 22.582], [1.684, 6.152, 22.461], [1.237, 0.734, 21.042], [7.278, 6.927, 19.869], [8.601, 7.286, 18.345], [1.111, 2.637, 13.14], [0.876, 1.66, 15.911], [10.344, 9.83, 20.448], [3.987, 7.77, 20.498], [10.249, 7.896, 17.29], [7.87, 10.183, 17.218], [6.271, 0.037, 22.788], [6.224, 6.39, 16.391], [8.455, 9.465, 18.895], [9.356, 10.247, 15.798], [4.864, 7.968, 16.688], [3.743, 7.774, 18.467], [9.45, 1.948, 15.445], [4.414, 5.995, 14.947], [8.019, 4.294, 21.895], [9.446, 3.92, 15.878], [6.55, 0.919, 20.483], [2.016, 6.694, 19.077], [7.046, 6.217, 14.565], [6.781, 2.733, 22.378], [9.412, 6.026, 21.907], [3.937, 0.921, 20.534], [4.138, 6.008, 22.419], [0.165, 8.649, 15.458], [2.812, 1.116, 22.181], [5.444, 2.663, 18.761], [1.088, 5.23, 12.251], [8.757, 6.586, 11.771], [9.237, 5.785, 14.138], [1.586, 7.806, 11.737], [9.775, 8.487, 12.027], [3.203, 0.207, 16.881], [3.036, 2.377, 18.216], [2.442, 1.565, 14.358], [6.054, 0.379, 16.965], [5.269, 6.58, 13.25]]}, "structure_after_r2SCAN": {"cell_angstrom": [10.5, 10.5, 28.0], "elements": "O O O Si O O O Si Si Si O O O O Si O O O O O O O O O O Si Si O O O Si Si O Si O O Si O O O Si Si Si O Si O O Si O O O O O O O O Si O Si O O Si Si O Si O Si Si O Si O O O Hf O O Hf O O Hf O O O Hf O O Hf Hf Hf O O Hf Hf O O O Hf Hf O O O O O O O Hf O Hf Hf Hf O O O O O O O Hf O O Hf O O Hf O Hf O O O Hf Hf O Hf O O O O O O O O Hf Hf O O O Gd O Sc O O Gd O Sc", "tags": "1001110110101101100000101001101011100010000010100111001000101100001101112212211111121222211122112122221221111212122211112211211111112121122221211111111111", "positions_angstrom": [[9.789, 7.893, 13.908], [8.244, 7.063, 5.212], [1.873, 1.411, 7.031], [4.085, 4.536, 15.586], [3.671, 3.312, 14.686], [2.444, 6.007, 10.074], [1.326, 9.439, 7.301], [7.439, 6.358, 10.945], [9.966, 2.732, 9.684], [7.905, 9.722, 8.508], [6.983, 2.756, 12.154], [9.821, 8.393, 6.49], [6.454, 7.645, 11.338], [5.672, 10.124, 11.922], [4.308, 3.884, 6.421], [0.533, 9.991, 11.578], [6.255, 3.141, 9.625], [9.495, 9.501, 8.837], [7.973, 9.884, 5.297], [5.726, 4.216, 5.697], [7.394, 2.097, 5.565], [3.8, 10.243, 7.526], [8.82, 1.614, 13.614], [7.485, 3.846, 7.614], [7.468, 6.002, 9.365], [7.238, 3.66, 6.001], [0.405, 1.994, 6.781], [0.826, 3.156, 10.479], [6.484, 5.176, 11.635], [1.698, 5.361, 7.767], [4.528, 9.831, 12.988], [2.68, 9.256, 8.148], [4.398, 3.602, 10.927], [1.967, 9.403, 11.291], [9.068, 1.874, 10.767], [7.784, 0.582, 7.627], [1.443, 4.853, 6.237], [3.001, 4.612, 5.726], [5.441, 4.3, 16.529], [8.394, 4.509, 5.222], [8.338, 4.94, 8.472], [3.43, 1.327, 7.421], [1.965, 6.646, 8.707], [0.536, 7.417, 8.764], [6.865, 9.27, 11.282], [4.382, 4.26, 8.025], [9.24, 4.169, 9.523], [0.031, 8.687, 7.893], [7.431, 8.528, 7.469], [2.443, 9.541, 9.738], [4.461, 0.245, 14.304], [4.678, 8.382, 13.709], [0.649, 3.451, 6.144], [0.347, 5.81, 5.434], [6.914, 9.716, 9.734], [4.195, 2.248, 6.334], [9.213, 5.822, 5.749], [9.158, 5.789, 7.376], [6.056, 3.642, 11.178], [9.852, 1.128, 5.901], [3.768, 6.114, 12.308], [0.683, 3.684, 12.029], [8.248, 0.815, 6.073], [3.086, 7.684, 8.088], [8.273, 8.459, 6.054], [10.147, 2.132, 8.176], [2.344, 6.262, 11.668], [4.622, 3.237, 9.298], [3.798, 1.894, 8.893], [8.591, 2.414, 12.256], [8.238, 9.502, 11.994], [3.12, 10.101, 12.204], [9.612, 0.923, 20.454], [5.688, 9.76, 21.155], [0.519, 2.624, 18.583], [4.414, 2.617, 22.352], [5.887, 6.08, 20.842], [0.723, 6.364, 15.324], [10.426, 5.49, 18.43], [4.416, 4.012, 18.326], [9.533, 3.817, 12.434], [5.228, 6.032, 18.539], [1.044, 10.149, 18.606], [3.308, 7.643, 22.099], [8.015, 5.41, 17.442], [1.52, 4.293, 20.659], [5.781, 2.547, 20.812], [8.241, 0.88, 21.99], [0.85, 6.289, 20.642], [2.668, 7.841, 16.82], [8.733, 1.752, 17.208], [1.674, 1.245, 17.74], [3.067, 4.296, 21.962], [3.868, 9.598, 22.547], [9.287, 3.681, 20.1], [10.012, 7.691, 20.044], [0.449, 2.491, 20.919], [4.908, 0.734, 18.202], [6.487, 8.028, 21.644], [7.336, 5.868, 22.339], [4.274, 4.2, 20.316], [6.802, 4.266, 20.435], [2.99, 4.81, 16.832], [9.202, 9.401, 21.952], [1.613, 8.238, 21.189], [1.428, 6.224, 17.231], [1.991, 9.448, 14.77], [3.806, 9.074, 15.634], [9.324, 3.719, 18.038], [8.462, 7.502, 21.514], [7.747, 7.982, 16.821], [9.61, 2.55, 22.472], [5.099, 9.404, 18.984], [1.936, 2.626, 22.524], [2.038, 6.051, 22.403], [1.592, 0.634, 20.984], [7.624, 6.795, 19.824], [8.906, 7.197, 18.31], [1.27, 2.615, 13.022], [1.08, 1.576, 15.858], [10.699, 9.73, 20.39], [4.341, 7.67, 20.44], [10.558, 7.818, 17.272], [8.112, 10.065, 17.2], [6.625, -0.063, 22.73], [6.469, 6.306, 16.419], [8.724, 9.337, 18.856], [9.585, 10.147, 15.77], [5.148, 7.912, 16.629], [4.073, 7.672, 18.432], [9.641, 1.829, 15.441], [4.549, 5.938, 14.937], [8.374, 4.194, 21.837], [9.679, 3.794, 15.834], [6.905, 0.819, 20.425], [2.347, 6.576, 19.049], [7.201, 6.129, 14.554], [7.135, 2.632, 22.32], [9.766, 5.926, 21.85], [4.291, 0.821, 20.476], [4.492, 5.908, 22.361], [0.364, 8.536, 15.431], [3.167, 1.016, 22.123], [5.739, 2.563, 18.706], [1.185, 5.232, 12.238], [8.854, 6.59, 11.639], [9.424, 5.641, 14.217], [1.728, 7.801, 11.756], [9.838, 8.432, 12.041], [3.445, 0.107, 16.901], [3.315, 2.294, 18.198], [2.599, 1.507, 14.253], [6.312, 0.286, 16.947], [5.411, 6.519, 13.269]]}, "run_times": ["melt and quench of 2 cells with the learned potential PET-MAD, 64 runs (154 atoms): 2,725 to 5,747 s each on 4 vCPUs (AMD EPYC, Intel Xeon).", "r²SCAN relaxation in VASP, 128 runs (154 atoms): 889 to 4,118 s each on 16 vCPUs (AMD EPYC, Intel Xeon).", "HSE06 single point in VASP, 4 runs (154 atoms): 1,072 to 1,148 s each on 16 vCPUs (AMD EPYC, Intel Xeon)."]}